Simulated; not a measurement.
{"material": "amorphous SiO₂/largely crystalline HfO₂ with an oxide layer of 50% Ca and 50% La", "family": "dipole layers between amorphous silica and largely crystalline hafnia", "design": {"dopant": "Ca", "codopant": "La", "share": 50}, "added_cations_1e14_per_cm2": {"Ca": 3.63, "La": 3.63}, "method": "Learned potentials made this structure. NEP89 quenched the two films, and PET-MAD relaxed them, and then, with every mass set to 25 u, melted the middle of the stack at 5000 K, held it at 3200 K for 4.5 ps, cooled it to 1400 K in 9 ps and then to 100 K, and relaxed it. r²SCAN at 500 eV (PAW, Γ point, dipole correction) then relaxed it for up to 12 steps, towards 0.12 eV/Å. Atoms tagged 0 stayed where the potentials put them, and those tagged 2 moved as one body. The undoped stacks' and crystalline oxides' values were calculated beforehand in the DFT code, with the same PAW files. A threshold shift is the vacuum step of a blank, which is the same stack with a layer of HfO₂, less this stack's.", "check_against_measurements": "This method missed its check: for six elements, differences between mean shifts were 0.32 V off, where 0.25 was allowed and predicting no change gives 0.44. That supports a large change's direction, and not its size. The other quantities are unchecked. No measured shift was compared for Ca.", "limits": "There is no silicon channel, gate metal or fixed charge, and the layer was put at the interface by hand. The potentials have no explicit long-range electrostatics. PET-MAD's energies favour large dipoles more than r²SCAN's do, so it probably exaggerates differences between layers. The slab's free faces can set its gap. The melt's height is fixed by an assumed volume for each oxide, which the added thickness mostly repeats.", "note": "This is one small glass. Its step scatters from glass to glass by 0.6 to 1.2 V, depending on the layer, so only the mean of many is a prediction. A state's shares are as the DFT code divides it among the atoms, and another division would give other shares.", "zero_of_the_shifts": "The blank only adds HfO₂ to HfO₂, which should shift nothing, yet its vacuum step lies 0.26 ± 0.05 V from that of the stack with no layer, for an unknown cause. So the zero of these shifts is unsure by about that much, and those from the blank were mostly more negative than the measured ones.", "threshold_shift_of_all_cells_V": {"mean": -0.722, "standard_error": 0.076, "cells": 127, "mean_from_the_stack_with_no_layer": -0.454}, "r2SCAN": {"vacuum_step_hafnia_less_silica_eV": 0.025, "slab_gap_eV": 3.462, "highest_filled_state_shares": {"O": 0.93, "Si": 0.0, "Hf": 0.02, "Ca": 0.02, "La": 0.02}, "lowest_empty_state_shares": {"O": 0.66, "Si": 0.24, "Hf": 0.0, "Ca": 0.01, "La": 0.09}, "threshold_shift_V": -1.61, "largest_force_left_eV_per_angstrom": 0.097, "dopants": {"Ca": {"effective_coordination_number": 4.55, "oxygen_bond_angstrom": 2.346, "share_of_its_oxygens_on_Si": 0.56, "share_of_its_oxygens_on_Hf": 0.44}, "La": {"effective_coordination_number": 4.92, "oxygen_bond_angstrom": 2.374, "share_of_its_oxygens_on_Si": 0.53, "share_of_its_oxygens_on_Hf": 0.58}}, "Si_O_Si_bridges": 42, "oxygens_on_one_Si": 12, "O_O_bonds": 0}, "structure_from_the_learned_potentials": {"cell_angstrom": [10.5, 10.5, 29.0], "elements": "O O Si O O O O Si O O O Si O O O Si O Si Si O O O O O O O Si O Si Si O O O Si O O Si O Si O Si O O O O Si O O Si O Si O O O O Si O O Si O O Si Si O O Si Si O Si Si O O O Hf O Hf O Hf Hf Hf Hf Hf O O O O O Hf O O O O O O O Hf O Hf O Hf O Hf O O Hf O Hf O Hf O O O Hf O O O O Hf O O O O O Hf O Hf Hf O O O Hf O Hf O O O O Hf O Hf O O O O O O O O O Ca O O La La O O La Ca La O Ca Ca", "tags": "011101100111100111110100110110010101000001100110000011000111101100001101111222121222221211121211222122211122121111222122121211211211111122222121111111111111111111", "positions_angstrom": [[8.967, 6.445, 8.21], [6.272, 5.098, 11.1], [0.239, 4.146, 11.349], [5.055, 6.877, 9.657], [9.405, 0.626, 8.096], [10.268, 6.399, 14.933], [9.545, 4.732, 10.382], [9.169, 3.607, 6.341], [5.308, 5.463, 5.382], [5.331, 3.003, 12.594], [10.359, 8.755, 16.225], [0.724, 7.514, 15.716], [1.719, 4.582, 14.682], [7.286, 8.563, 7.974], [1.901, 3.538, 7.623], [9.019, 2.917, 13.24], [9.828, 0.631, 10.711], [2.04, 4.327, 9.014], [8.95, 0.068, 9.558], [2.656, 9.664, 9.733], [4.008, 9.13, 7.463], [3.591, 4.754, 9.222], [6.119, 5.39, 7.815], [0.86, 5.498, 8.883], [1.931, 10.406, 14.755], [6.26, 2.621, 10.168], [3.455, 10.267, 8.458], [9.472, 4.205, 14.178], [2.289, 9.173, 13.821], [6.698, 5.622, 6.263], [3.082, 10.198, 5.301], [5.511, 9.993, 18.104], [2.336, 0.606, 7.634], [4.65, 1.481, 12.751], [7.866, 4.524, 5.916], [10.387, 2.84, 12.25], [9.377, 0.523, 6.469], [7.292, 7.122, 5.907], [1.704, 3.716, 6.02], [3.676, 7.601, 5.167], [1.979, 0.696, 6.04], [7.864, 3.405, 12.226], [5.748, 7.536, 12.086], [3.804, 6.419, 7.347], [4.608, 0.813, 8.981], [4.326, 7.294, 12.906], [7.292, 0.242, 9.694], [8.884, 2.026, 6.017], [8.414, 7.812, 8.884], [9.402, 3.874, 7.926], [4.685, 5.792, 8.538], [0.396, 0.261, 5.892], [1.493, 3.604, 10.39], [3.054, 1.686, 12.625], [2.661, 4.949, 5.458], [9.754, 5.168, 8.831], [0.123, 4.007, 5.659], [0.545, 5.362, 12.407], [6.421, 3.539, 11.523], [3.18, 6.841, 11.87], [7.621, 7.257, 10.217], [7.172, 8.71, 6.34], [0.348, 5.106, 14.072], [5.314, 0.592, 11.514], [8.358, 9.813, 5.971], [4.127, 9.036, 5.846], [3.829, 6.07, 5.764], [2.122, 2.226, 5.464], [6.222, 6.694, 10.799], [5.886, 1.021, 10.052], [5.762, 9.239, 5.674], [9.453, 8.916, 9.4], [7.133, 7.703, 16.27], [7.547, 3.313, 18.368], [9.377, 4.574, 18.092], [3.873, 9.457, 22.298], [0.371, 5.576, 23.778], [2.12, 1.62, 23.401], [4.062, 8.595, 18.408], [7.368, 4.213, 22.308], [5.412, 5.874, 19.65], [2.121, 6.872, 23.406], [9.111, 5.623, 21.826], [7.373, 8.021, 23.833], [9.109, 0.372, 21.815], [0.371, 8.018, 23.829], [3.902, 9.734, 20.21], [0.37, 4.21, 22.303], [9.229, 9.872, 18.156], [2.123, 9.472, 18.286], [7.391, 9.806, 20.09], [5.624, 8.342, 22.017], [3.915, 1.723, 19.874], [2.12, 5.622, 21.823], [0.555, 6.953, 19.743], [0.272, 8.486, 18.403], [7.368, 2.768, 23.83], [7.37, 9.459, 22.298], [9.117, 3.096, 22.014], [9.309, 5.8, 19.67], [9.12, 8.342, 22.014], [0.37, 9.458, 22.3], [7.365, 0.326, 23.772], [0.363, 4.416, 20.185], [7.353, 8.839, 17.829], [0.326, 9.681, 20.166], [9.116, 1.622, 23.4], [5.619, 3.096, 22.017], [2.188, 0.533, 19.656], [5.622, 5.625, 21.824], [7.296, 10.416, 16.306], [7.344, 4.856, 19.894], [0.469, 2.999, 18.131], [5.777, 2.219, 18.175], [3.872, 0.323, 23.771], [2.122, 3.093, 22.011], [0.371, 2.766, 23.824], [9.092, 0.648, 19.741], [5.618, 0.373, 21.813], [3.871, 8.017, 23.828], [7.316, 3.769, 16.494], [2.121, 8.343, 22.014], [7.441, 1.889, 20.028], [5.622, 6.872, 23.411], [4.136, 7.978, 16.561], [3.906, 3.128, 18.315], [5.619, 1.619, 23.401], [8.862, 7.339, 18.466], [2.28, 1.824, 17.994], [0.363, 0.325, 23.771], [5.726, 0.724, 19.723], [0.434, 1.691, 19.732], [2.071, 5.591, 19.725], [1.328, 6.952, 17.104], [5.081, 4.917, 17.985], [2.12, 4.403, 18.1], [7.368, 5.576, 23.788], [9.12, 6.873, 23.41], [3.868, 2.765, 23.83], [3.871, 4.209, 22.305], [2.118, 0.37, 21.818], [1.848, 7.766, 14.579], [3.871, 5.575, 23.78], [3.832, 4.428, 20.19], [3.554, 6.913, 19.444], [1.51, 9.279, 12.384], [0.4, 2.408, 16.249], [5.007, 0.896, 14.21], [5.979, 7.594, 18.911], [5.617, 9.112, 15.175], [4.657, 6.372, 14.157], [4.031, 3.171, 16.244], [3.596, 5.77, 16.053], [2.404, 2.167, 15.038], [8.662, 1.641, 14.071], [9.044, 1.978, 18.067], [1.707, 7.846, 10.67], [6.138, 2.013, 15.78], [9.471, 0.523, 15.949], [3.888, 8.811, 13.489], [8.273, 5.766, 16.167], [1.416, 0.885, 11.311]]}, "structure_after_r2SCAN": {"cell_angstrom": [10.5, 10.5, 29.0], "elements": "O O Si O O O O Si O O O Si O O O Si O Si Si O O O O O O O Si O Si Si O O O Si O O Si O Si O Si O O O O Si O O Si O Si O O O O Si O O Si O O Si Si O O Si Si O Si Si O O O Hf O Hf O Hf Hf Hf Hf Hf O O O O O Hf O O O O O O O Hf O Hf O Hf O Hf O O Hf O Hf O Hf O O O Hf O O O O Hf O O O O O Hf O Hf Hf O O O Hf O Hf O O O O Hf O Hf O O O O O O O O O Ca O O La La O O La Ca La O Ca Ca", "tags": "011101100111100111110100110110010101000001100110000011000111101100001101111222121222221211121211222122211122121111222122121211211211111122222121111111111111111111", "positions_angstrom": [[8.967, 6.445, 8.21], [6.216, 5.108, 11.037], [0.235, 4.133, 11.326], [5.074, 6.916, 9.603], [9.405, 0.626, 8.096], [10.301, 6.408, 14.838], [9.54, 4.73, 10.37], [9.169, 3.607, 6.341], [5.308, 5.463, 5.382], [5.333, 3.0, 12.546], [10.375, 8.75, 16.107], [0.756, 7.52, 15.614], [1.748, 4.584, 14.621], [7.286, 8.563, 7.974], [1.901, 3.538, 7.623], [8.984, 2.95, 13.191], [9.823, 0.624, 10.708], [2.043, 4.33, 9.013], [8.945, 0.068, 9.556], [2.631, 9.67, 9.71], [4.008, 9.13, 7.463], [3.595, 4.752, 9.216], [6.119, 5.39, 7.815], [0.86, 5.498, 8.883], [1.886, 10.439, 14.679], [6.267, 2.622, 10.128], [3.455, 10.267, 8.458], [9.487, 4.22, 14.12], [2.288, 9.212, 13.756], [6.698, 5.622, 6.263], [3.082, 10.198, 5.301], [5.59, 10.032, 17.95], [2.336, 0.606, 7.634], [4.654, 1.48, 12.708], [7.866, 4.524, 5.916], [10.356, 2.828, 12.205], [9.377, 0.523, 6.469], [7.292, 7.122, 5.907], [1.704, 3.716, 6.02], [3.676, 7.601, 5.167], [1.979, 0.696, 6.04], [7.856, 3.482, 12.168], [5.743, 7.575, 12.036], [3.804, 6.419, 7.347], [4.608, 0.813, 8.981], [4.292, 7.337, 12.812], [7.292, 0.234, 9.671], [8.884, 2.026, 6.017], [8.414, 7.812, 8.884], [9.402, 3.874, 7.926], [4.685, 5.792, 8.538], [0.396, 0.261, 5.892], [1.481, 3.583, 10.361], [3.064, 1.677, 12.552], [2.661, 4.949, 5.458], [9.754, 5.168, 8.831], [0.123, 4.007, 5.659], [0.574, 5.354, 12.354], [6.405, 3.556, 11.475], [3.167, 6.913, 11.738], [7.635, 7.252, 10.216], [7.172, 8.71, 6.34], [0.378, 5.097, 14.017], [5.342, 0.585, 11.496], [8.358, 9.813, 5.971], [4.127, 9.036, 5.846], [3.829, 6.07, 5.764], [2.122, 2.226, 5.464], [6.21, 6.71, 10.767], [5.894, 1.022, 10.036], [5.762, 9.239, 5.674], [9.456, 8.916, 9.388], [7.159, 7.697, 16.17], [7.617, 3.349, 18.253], [9.45, 4.616, 17.957], [3.955, 9.511, 22.16], [0.453, 5.629, 23.64], [2.202, 1.674, 23.264], [4.138, 8.642, 18.267], [7.45, 4.267, 22.17], [5.493, 5.927, 19.524], [2.203, 6.926, 23.268], [9.193, 5.677, 21.688], [7.455, 8.074, 23.695], [9.191, 0.426, 21.677], [0.453, 8.072, 23.691], [3.987, 9.775, 20.065], [0.452, 4.263, 22.166], [9.312, 9.915, 18.026], [2.194, 9.514, 18.154], [7.472, 9.846, 19.942], [5.706, 8.396, 21.879], [3.993, 1.766, 19.757], [2.202, 5.676, 21.685], [0.632, 6.991, 19.607], [0.347, 8.524, 18.291], [7.45, 2.822, 23.693], [7.452, 9.512, 22.16], [9.199, 3.15, 21.876], [9.388, 5.838, 19.54], [9.202, 8.396, 21.876], [0.452, 9.512, 22.162], [7.447, 0.38, 23.634], [0.443, 4.455, 20.036], [7.436, 8.866, 17.702], [0.402, 9.725, 20.03], [9.198, 1.676, 23.262], [5.701, 3.15, 21.879], [2.27, 0.576, 19.518], [5.704, 5.678, 21.687], [7.386, 10.401, 16.159], [7.426, 4.9, 19.765], [0.537, 3.045, 18.007], [5.855, 2.238, 18.052], [3.954, 0.377, 23.633], [2.204, 3.147, 21.874], [0.453, 2.82, 23.686], [9.172, 0.695, 19.609], [5.7, 0.427, 21.675], [3.953, 8.071, 23.691], [7.384, 3.787, 16.378], [2.203, 8.397, 21.876], [7.515, 1.932, 19.903], [5.704, 6.926, 23.273], [4.184, 8.029, 16.421], [3.995, 3.169, 18.214], [5.701, 1.672, 23.263], [8.93, 7.381, 18.35], [2.37, 1.869, 17.854], [0.445, 0.379, 23.633], [5.801, 0.751, 19.588], [0.519, 1.733, 19.592], [2.145, 5.631, 19.598], [1.396, 6.971, 16.984], [5.202, 4.944, 17.877], [2.205, 4.446, 17.962], [7.45, 5.63, 23.65], [9.202, 6.927, 23.272], [3.95, 2.819, 23.693], [3.953, 4.263, 22.167], [2.2, 0.424, 21.68], [1.864, 7.788, 14.47], [3.953, 5.629, 23.642], [3.911, 4.475, 20.051], [3.624, 6.937, 19.245], [1.479, 9.321, 12.334], [0.459, 2.441, 16.127], [4.985, 0.909, 14.174], [6.05, 7.649, 18.795], [5.687, 9.118, 15.072], [4.596, 6.36, 14.02], [4.136, 3.226, 16.143], [3.641, 5.795, 15.992], [2.497, 2.184, 15.015], [8.573, 1.678, 14.003], [9.12, 2.019, 17.942], [1.579, 7.868, 10.652], [6.218, 2.025, 15.683], [9.549, 0.539, 15.82], [3.878, 8.856, 13.397], [8.309, 5.784, 16.076], [1.425, 0.905, 11.266]]}, "run_times": ["melt and quench of 2 cells with the learned potential PET-MAD, 64 runs (162 atoms): 2,109 to 5,651 s each on 4 vCPUs (AMD EPYC, Intel Xeon).", "r²SCAN relaxation, 128 runs (162 atoms): 99 to 1,797 s each on 16 vCPUs (AMD EPYC, Intel Xeon).", "HSE06 single point, 4 runs (162 atoms): 420 to 709 s each on 16 vCPUs (AMD EPYC)."]}